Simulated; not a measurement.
{"formula": "Sc2Cu5Al5", "space_group": "Pmmm", "property": "optical response and colour of a metal", "method": {"name": "r²SCAN", "program": "dft", "known_error": "In our tests on 21 metals, its reflectance near 633 nm missed the measured one by 4 percentage points in the median, but by 19 to 28 in copper, TiN and AuAl₂, and in an earlier test by 38 in VN."}, "notes": ["The spectrum is that of independent particles, without local fields or spin–orbit coupling. The free electrons' damping isn't calculated, but taken as 0.1 eV. The transitions between bands are smeared by 0.1 eV, and their lifetimes, which would smooth peaks and dips, are left out.", "A reflectance is a flat surface's at normal incidence, and the colour is that of its mirror reflection in daylight. They and ε are means over polarisations. The film is free-standing and has that mean ε, and the sunlight is AM1.5G. The sphere is far smaller than the wavelength, and a value for a range is a mean over photon energy. The dip is the lowest clear local minimum from 390 to 750 nm, and its place is only rough.", "r²SCAN puts the filled d bands of Cu too high, so any transitions from them begin too low, in a true metal by some tenths of an eV.", "The lowest plasmon is taken as the first energy at which ε₁ rises through zero with an ε₂ under 2, or under 5 if that zero is sharp. The strongest peak of energy loss can lie far higher. Over 8 eV ε₁ often grazes zero, so the plasmon can be many eV wide, and another zero could have counted. Its energy hasn't been tested against measurement."], "values": {"unscreened_plasma_energy_of_free_electrons_eV": 4.69, "least_unscreened_plasma_energy_over_polarisations_eV": 4.45, "polarisation_of_plasmon_and_onset": "along a", "lowest_plasmon_eV": 15.43, "interband_onset_eV": null, "reflectance_percent": {"450 nm": 52, "550 nm": 52, "633 nm": 53, "650 nm": 53}, "permittivity_at_633_nm": {"ε1": 1.8, "ε2": 21}, "dip_in_reflectance": {"wavelength_nm": 510, "reflectance_percent": 50}, "interband_ε2": {"0.5 eV": 38, "0.75 eV": 20, "1 eV": 19, "1.25 eV": 19, "1.5 eV": 20, "2 eV": 20, "3 eV": 17, "5 eV": 7.5}, "colour_CIELAB": {"L*": 77, "a*": 1, "b*": 0, "C*": 1}, "sunlight_absorbed_by_an_opaque_piece_percent": 43, "daylight_through_a_10_nm_film_percent": 23, "width_of_hyperbolic_range_eV": 0.0, "absorption_of_a_small_sphere_in_water_um2_per_um3": {"400 to 700 nm": 13, "700 to 1350 nm": 6.5}, "mean_interband_ε2_from_800_to_2500_nm": 21}, "structure": {"cell": {"a": 4.03, "b": 5.162, "c": 8.738}, "sites": [["Sc", "1a", 0, 0, 0], ["Sc", "1g", 0, 0.5, 0.5], ["Cu", "1d", 0.5, 0, 0.5], ["Cu", "2q", 0, 0, 0.3369], ["Cu", "2r", 0, 0.5, 0.1679], ["Al", "1f", 0.5, 0.5, 0], ["Al", "4v", 0.5, 0.2501, 0.2625]], "relaxed_in": "r²SCAN", "starting_structure": "a calculated one from the Alexandria database"}, "ground_state": {"method": "r²SCAN", "program": "dft", "energy_above_hull_meV_per_atom": 24, "magnetic_order": "none"}, "notes_on_the_results": {"notes": ["The free electrons' plasma energy is 4.69 eV (5.0 along a, 4.4 along b and 4.6 along c). The plasmon is given for light polarised along a, where the crystal conducts best. That polarisation's ε₁ first rises through zero at 1.16 eV, but with an ε₂ of 13 that is too damped to count as a plasmon. The lowest zero that is sharp, or has little loss, is the plasmon at 15.43 eV.", "For light polarised along a, the ε₂ of the transitions between bands is already over 1 at 0.3 eV, the lowest energy that is looked at, so no onset is given. A clear window, in which it stays under 1 just above the plasmon, is looked for only where the plasmon lies under 5 eV.", "At 633 nm, depending on the polarisation, it reflects 55% along a, 54% along b and 51% along c, a contrast of 4 points.", "The absorption of a small sphere of it in water has no strong, clear peak between 0.5 and 5 eV, but rises to 65 μm² per μm³ by 5 eV. The sphere's plasmon needs ε₁ near −3.5 and a small ε₂.", "From 2.29 eV to 3.40 eV, ε₁ is negative for one polarisation and positive for another, and that is the widest of several such stretches. But to count as hyperbolic it has to be larger in size than ε₂ in both, and no such range is 0.05 eV wide. Within that stretch it comes nearest at 3.04 eV, where ε is 2.8 + 18i along a, −2.6 + 17i along b and −1.4 + 16i along c."]}, "run_times": {"this_property": ["r²SCAN single point with independent-particle optics (12 atoms, 336 k-points, 66 empty bands, k·p interpolation between the k-points): 18 min on 4 vCPUs (Intel Xeon 6975P-C)."]}}